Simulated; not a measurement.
{"property": "XPS core-level shifts at a defect", "host": "wurtzite ZnO", "formula": "ZnO", "space_group": "P6_3mc", "defect": "an interstitial H next to an interstitial H", "symbol": "H_i–H_i(0)", "charge": 0, "series": ["Core-level shifts of the host's atoms around an interstitial guest next to an interstitial H in wurtzite ZnO"], "method": "Every value is calculated by DFT, and not measured, in the plane-wave PAW program VASP 6.6.1. The cell has 140 sites, on a lattice from r²SCAN in our DFT code, with one mean-value k-point, a cutoff of 410 eV, a finer grid for the density than usual and the PAW files H, O and Zn. The start is the lowest state of this charge in an earlier search of many sites, shapes and spins, in r²SCAN and HSE06. Its relaxation is in the meta-GGA r²SCAN, as a closed shell. That state's bonds, charges and core levels are used to choose at most three atoms, within 5.5 Å of the defect. On that structure, r²SCAN, the screened hybrid HSE06 and the GGA PBEsol give each one's binding energy as the difference of two total energies (ΔSCF), without and with a whole core hole. Its electron leaves the cell, the valence electrons relax, and the atoms and the other core electrons are held. The hole has no spin, and there is no spin–orbit coupling. Such an energy holds a constant of the PAW file, so only its shift is given, from a reference in the same supercell. Our own code aligns each cell with the perfect one by its far atoms' core levels, and takes out the potential of a charged defect's images, as Kumagai and Oba's point charges (Phys. Rev. B 89, 195205) in the crystal's calculated static permittivity. Bader charges are from critic2, with the smooth valence density summed in the whole density's basins, so they can differ from all-electron ones. The warm-ups start from neutral atoms' density, which in a charged cell draws a harmless warning from VASP's mixer (BRMIX).", "definitions": "A positive shift is to a higher binding energy. It's that between two peaks of one sample, with one Fermi level, in the limit of few defects. A defect that moves the Fermi level also moves all the peaks together, which isn't counted. A charged defect's own potential is counted, with no screening by free carriers or by a nearby defect of the other sign. The initial-state part is from the Kohn–Sham core level in the ground state, and the screening part is the rest, which is negative where the electrons screen the hole better than at the reference. The final state is the one that an SCF with a closed shell reached, and there are no satellites, widths or intensities. Few atoms lie beside a dilute defect, so a shift doesn't show that its peak could be seen. A small v is a vacancy.", "lab_check": "This method missed its lab check, whose mark was a mean miss of 25%. On 36 shifts of a host's atom with one or two known bonds changed, r²SCAN's mean miss was 0.63 eV, or 56% of the measured shifts' mean size (59% in HSE06 and 52% in PBEsol). Of the 34 that were measured at 0.3 eV or more, it gave 33 the right sign and 1 almost no shift, but it gave the smaller shift of Si–H in silicon the wrong sign. All are lines of O, C, Si, Ge or As, so no metal's line was checked, and none was measured at a lone defect in a bulk crystal. They are of the same bond at a surface, at an interface or in a film, where its strain, screening and charge differ. Our shift was too large in 13 of the 14 where our defect was charged (mostly O–H), and too small in 15 of the 22 where it was neutral. On 6 shifts between two forms of a guest, mostly in heavily doped or implanted samples, r²SCAN's mean miss was 2.55 eV (89%), with every sign right. Most of that miss is from two shifts in SiO₂ between forms of opposite charge, which it made about 2.5 times too large.", "known_error": "In our tests in r²SCAN, a cell about twice as large moved 35 shifts at 16 charged defects by a mean 0.02 eV (1.5% of their mean size) and at most 0.08, and 12 shifts at 6 neutral ones by a mean 0.04 eV (6%) and at most 0.15, at a deep defect in silicon. A cutoff of 600 eV with harder PAW files for the light elements moved 20 shifts by a mean 0.01 eV (0.7%). Like atoms' core levels in the perfect cells differ by up to 0.04 eV, and mostly by under 0.01, so a shift of under 0.1 eV means little. Searching 61 defects again, with three times the random moves, found a lower state at 7 of their 183 stable charges (4%).", "notes": ["H has no core level."], "lines": [{"line": "O 1s", "atom": "O10", "which": "of the O at and around the defect, the one with the largest initial-state shift, which is on or near a site of its own, 2.2 Å from the nearest part of the defect", "neighbours_in_r²SCAN": "4 Zn at 1.96 to 2.01 Å", "Bader_charge_in_r²SCAN_e": -1.27, "against": "the line of O in the perfect crystal", "shift_eV": {"r²SCAN": -0.15, "HSE06": -0.16, "PBEsol": -0.14}, "agreement_between_methods": "The three methods agree on the sign. They span 0.02 eV, or 13% of their mean size.", "parts_in_r²SCAN_eV": {"initial_state": -0.13, "screening": -0.02}, "alignment_and_images_included_in_r²SCAN_eV": 0.03, "reference_sites_in_r²SCAN": [{"neighbours": "4 Zn at 1.97 to 1.98 Å", "Bader_charge_e": -1.27}]}, {"line": "Zn 2p", "atom": "Zn4", "which": "of the Zn at and around the defect, the one with the largest initial-state shift, which is on or near a site of its own, 2.0 Å from the nearest part of the defect", "neighbours_in_r²SCAN": "4 O at 1.94 to 2.02 Å", "Bader_charge_in_r²SCAN_e": 1.28, "against": "the line of Zn in the perfect crystal", "shift_eV": {"r²SCAN": 0.16, "HSE06": 0.14, "PBEsol": 0.14}, "agreement_between_methods": "The three methods agree on the sign. They span 0.02 eV, or 14% of their mean size.", "parts_in_r²SCAN_eV": {"initial_state": 0.18, "screening": -0.02}, "alignment_and_images_included_in_r²SCAN_eV": 0.03, "reference_sites_in_r²SCAN": [{"neighbours": "4 O at 1.97 to 1.98 Å", "Bader_charge_e": 1.27}]}], "structure_in_r²SCAN": {"shape": "One H lies between the sites, with 1 H at 0.74 Å, 3 Zn at 1.98 to 1.99 Å and 3 O at 2.16 to 2.17 Å. One H lies between the sites, with 1 H at 0.74 Å, 3 O at 2.09 to 2.10 Å and 6 Zn at 2.26 to 2.38 Å. Those two atoms are 0.74 Å apart.", "largest_force_eV_per_Å": 0.02, "triplet_above_the_closed_shell_at_this_structure_and_k_point_eV": 2.11, "nearest_and_most_shifted_atoms": {"columns": "atom, x, y and z (Å from the defect's middle), Bader charge (e), and initial-state shift (eV; O 1s and Zn 2p) from its own site in the perfect crystal, or for one of the defect's own atoms from its reference", "rows": ["H1 0.006 0.004 -0.370 -0.10 –", "H2 -0.006 -0.004 0.370 +0.07 –", "Zn3 1.677 -0.968 -0.805 +1.28 +0.18", "Zn4 0.000 1.937 -0.804 +1.28 +0.18", "Zn5 -1.672 -0.965 -0.807 +1.28 +0.18", "O6 -1.658 -0.960 1.217 -1.27 -0.07", "O7 1.663 -0.959 1.217 -1.27 -0.08", "O8 0.001 1.920 1.218 -1.27 -0.08", "O9 1.637 0.945 -1.433 -1.27 -0.11", "O10 -1.636 0.947 -1.435 -1.27 -0.13", "O11 0.003 -1.891 -1.436 -1.27 -0.12", "Zn12 -1.625 0.937 1.821 +1.27 +0.12", "Zn13 0.005 -1.879 1.822 +1.27 +0.12", "Zn14 1.627 0.939 1.823 +1.27 +0.12", "Zn15 1.620 0.937 -3.399 +1.27 -0.03", "Zn16 -1.618 0.938 -3.403 +1.27 -0.04"]}, "primitive_cell_Å": ["3.2354 0.0000 0.0000", "-1.6177 2.8020 0.0000", "0.0000 0.0000 5.2115"], "supercell_matrix": [[2, 4, -1], [1, -3, -1], [-4, -3, -1]], "nearest_image_Å": 12.4}, "run_times": ["r²SCAN relaxation in VASP, with core levels and a triplet's single point (142 atoms): 570 s on 16 vCPUs (AMD EPYC).", "r²SCAN relaxation of the perfect cell in VASP, with core levels (140 atoms): 606 s on 16 vCPUs (AMD EPYC).", "r²SCAN single points without a core hole and with each, in VASP, from a semilocal warm-up, 3 runs (140 to 142 atoms): 596 to 909 s each on 16 vCPUs (AMD EPYC, Intel Xeon).", "HSE06 single point without a core hole, in VASP, from a semilocal warm-up, 2 runs (140 to 142 atoms): 999 to 1,878 s each on 16 vCPUs (AMD EPYC, Intel Xeon).", "HSE06 single point with a core hole, in VASP, from a semilocal warm-up, 4 runs (140 to 142 atoms): 1,022 to 2,451 s each on 16 vCPUs (AMD EPYC, Intel Xeon).", "PBEsol single points without a core hole and with each, in VASP, from a semilocal warm-up, 3 runs (140 to 142 atoms): 402 to 560 s each on 16 vCPUs (AMD EPYC, Intel Xeon).", "PBEsol single point without a core hole, in VASP, from a semilocal warm-up (140 atoms): 241 s on 16 vCPUs (AMD EPYC).", "r²SCAN single point in VASP, and its Bader charges in critic2, 2 runs (140 to 142 atoms): 499 to 525 s each on 16 vCPUs (AMD EPYC)."]}